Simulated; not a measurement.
{"formula": "Sc4CoNi3", "space_group": "P4/mmm", "property": "altermagnetism and spin splitting", "method": {"name": "r²SCAN", "program": "dft", "known_error": "Its classing of a given order agreed with a second analysis for all 137 antiferromagnets in our tests, so it is as sure as the calculated order and structure."}, "notes": ["The remaining notes are on the crystal's structure and ground state.", "r²SCAN puts the magnetic metals Cr, Fe and Co too low in energy beside many of their compounds, so one that has been made can seem unstable, most of all where that element is among its competing phases.", "r²SCAN can give a metal moments that are too large, or that the real one lacks, and can choose the wrong order."], "structure": {"cell": {"a": 3.158, "c": 12.511}, "sites": [["Sc", "2g", 0, 0, 0.1238], ["Sc", "2g", 0, 0, 0.3752], ["Co", "1c", 0.5, 0.5, 0], ["Ni", "1d", 0.5, 0.5, 0.5], ["Ni", "2h", 0.5, 0.5, 0.2529]], "relaxed_in": "r²SCAN", "starting_structure": "a calculated one from the Alexandria database"}, "values": {"is_altermagnet": false, "largest_spin_moment_within_a_sphere_μB": 1.31}, "ground_state": {"method": "r²SCAN", "program": "dft", "energy_above_hull_meV_per_atom": 4, "magnetic_order": "antiferromagnetic"}, "notes_on_the_results": {"notes": ["In the calculated order, spins are parallel out to 11.39 Å, and opposed in all of the Co–Co pairs at 12.51 Å and in none at 12.63 Å. The real crystal's pattern can be another.", "It isn't an altermagnet, since a translation takes one spin's atoms to the other's, which makes the two spins' bands the same at every k-point. None of the orders that were searched is one."]}}